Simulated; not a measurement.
{"formula": "NaErW2O8", "space_group": "I-4", "property": "refractive index and optical absorption", "method": {"name": "r²SCAN by independent particles, moved to HSE06's gap, without excitons, local fields, phonons or spin–orbit coupling", "program": "our DFT code", "known_error": "We have no test with 4f electrons held in the core, and in our tests on 54 other crystals with direct gaps over 1.2 eV, it missed the refractive index measured below the gap by 3% on average."}, "notes": ["If p, d or f levels of W form a band edge, spin–orbit coupling mixes them, which can brighten a weak or forbidden transition, though not one that parity forbids, and can shrink the spread between polarisations. The 4f electrons of Er are held in the core, so every transition from or to them is missing, and the real crystal can absorb light below these onsets.", "The onsets share the error of HSE06's gap. In our tests on 35 oxides of early transition metals to which it gave over 4 eV, HSE06's gap was always wider than the measured one, mostly an edge of absorption, by 1.0 eV on average.", "The remaining notes are on the crystal's structure and ground state.", "Er is calculated as trivalent, with its 4f electrons held in the core, so their moment and levels are left out. Its PAW file is pslibrary's, regenerated with an added f projector that was set by agreement with VASP.", "The gap in r²SCAN is usually too narrow, but the 4f levels that are left out, above all Pr's and Tb's, can really lie inside a wide gap, and make the real one narrower still.", "The ground state's values with spin–orbit coupling are our DFT code's without it, plus the changes that VASP finds in r²SCAN, since our DFT code can't add it with our PAW files that hold 4f electrons in the core."], "caution": "Some of these results are doubtful; see the notes after them.", "structure": {"cell": {"a": 5.165, "c": 11.132}, "sites": [["Na", "2a", 0, 0, 0], ["Er", "2c", 0, 0.5, 0.25], ["W", "2b", 0, 0, 0.5], ["W", "2d", 0, 0.5, 0.75], ["O", "8g", 0.1503, 0.2439, 0.4094], ["O", "8g", 0.1679, 0.7441, 0.8333]], "relaxed_in": "r²SCAN", "starting_structure": "a calculated one from the Open Quantum Materials Database"}, "values": {"refractive_index_at_long_wavelengths": 2.02, "electronic_permittivity": 4.09, "refractive_index_at_589_nm": 2.06, "refractive_index_at_589_nm_by_polarisation": {"across c": 2.08, "along c": 2.02}, "birefringence_at_long_wavelengths": 0.053, "birefringence_at_589_nm": 0.057, "abbe_number": 36, "onset_of_direct_absorption_at_1_per_μm_eV": 5.41, "onset_above_band_gap_eV": 0.06, "onset_of_direct_absorption_at_10_per_μm_eV": 5.81, "direct_absorption_at_589_nm_per_μm": 0, "efficiency_of_an_ideal_solar_cell_0.5_μm_thick_by_direct_absorption_percent": 0.0}, "ground_state": {"method": "r²SCAN", "program": "our DFT code", "energy_above_hull_meV_per_atom": 0, "magnetic_order_without_4f_moments": "none"}, "notes_on_the_results": {"notes": ["Every transition is moved up by 1.08 eV, which makes the least direct gap 5.35 eV, as in HSE06. That is also its band gap, to within 0.02 eV.", "The transition across r²SCAN's least direct gap, at Γ, is weak: its Kane energy 2|p|²/m is 0.10 eV, as a mean over polarisations (0.15 across c and 0.00 along c). That is summed over the 2 transitions within about 0.03 eV of the lowest. The first transition at that point whose mean Kane energy is 1 eV or more lies 0.94 eV higher.", "Some polarisation reaches 1 per μm at 5.39 eV, and at 5.49 eV all of them do, a spread of 0.10 eV. By axis, it is first reached at 5.39 eV across c and 5.49 eV along c.", "Up to 12 eV, the mean ε₂, smoothed by 0.1 eV, has peaks of 6.1 at 6.7 eV, 5.9 at 9.8 eV and 6.3 at 10.5 eV.", "Spin–orbit coupling, which is left out, narrows the least direct gap by an estimated 0.07 eV, and may move the onsets by as much."]}, "run_times": {"this_property": ["Our DFT code, HSE06 single point with band energies (12 atoms, 32 k-points, bands at 5 k-points): 30 s on 16 vCPUs (Intel Xeon).", "Our DFT code, r²SCAN single point with independent-particle optics (12 atoms, 128 k-points, 97 bands, k·p interpolation between the k-points): 87 s on 4 vCPUs (Intel Xeon).", "Our DFT code, r²SCAN single point with independent-particle optics (12 atoms, 128 k-points, 1 k-point for the optics, 36 empty bands): 31 s on 4 vCPUs (Intel Xeon).", "Together these used 16 vCPU-minutes."]}}